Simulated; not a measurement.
{"series": "SiF2I2*, on the clean faces of conductors", "what_changes": "the face", "about": "These values are gathered from the members' own records, and the series may have further members that aren't given here. A pair of members is compared in the methods that have both. The methods disagree on it if two put it in opposite orders, each by more than any stated margin, and it's otherwise too close to tell if one is within that margin. Signs are counted likewise. A percentage is null where the mean size is within the margin. Agreement between methods doesn't show that they're right.", "quantities": [{"quantity": "the energy of SiF2I2(g) → SiF2I2*, in eV", "methods_and_checks": ["Plane-wave PAW DFT. rev-vdW-DF2 made the structures and vibrations, from starts that learned potentials proposed, and r²SCAN+rVV10, optB88-vdW and RPBE are single points on those structures. optB88-vdW is close kin to rev-vdW-DF2, so their agreement shows little, and RPBE has no dispersion, so it binds large fragments too weakly. A star marks what is adsorbed. Each fragment is alone in its cell on a clean face, where a film that grows is crowded and rough. Energies are electronic, with no zero-point energy unless they say so. Against 9 binding energies of H, O and small molecules on Ru, Rh and Ir, derived from measurements, the mean absolute error was 0.33 eV (29% of the mean size) in rev-vdW-DF2, 0.49 (43%) in r²SCAN+rVV10, 0.33 (29%) in optB88-vdW and 0.29 (25%) in RPBE. In rev-vdW-DF2, all of them were too strong. RPBE's error is mostly that of NH₃ and two alkanes, which it binds too weakly or not at all. In rev-vdW-DF2, 7 differences between them of over 0.2 eV (0.61 on average) were 25% off, and 100% had the right sign. So rev-vdW-DF2 missed our pass mark (0.2 eV and 25%, with differences under 50% off and 85% right in sign). Trends between faces are barely tested. No measured case had a halogen, a precursor or a large ligand, or was on Mo or a compound."], "members": [{"member": "C49-TiSi₂(021)", "rev-vdW-DF2": -0.44, "r²SCAN+rVV10": -0.45, "optB88-vdW": -0.55, "RPBE": 0.22}, {"member": "C54-TiSi₂(111)", "rev-vdW-DF2": -0.46, "r²SCAN+rVV10": -0.48, "optB88-vdW": -0.58, "RPBE": 0.23}, {"member": "CoSi(100)", "rev-vdW-DF2": -1.26, "r²SCAN+rVV10": -1.4, "optB88-vdW": -1.29, "RPBE": -0.16}, {"member": "CoSi₂(110)", "rev-vdW-DF2": -0.82, "r²SCAN+rVV10": -0.89, "optB88-vdW": -0.9, "RPBE": 0.13}, {"member": "CoSi₂(111)", "rev-vdW-DF2": -0.47, "r²SCAN+rVV10": -0.5, "optB88-vdW": -0.59, "RPBE": 0.23}, {"member": "CsCl-type RuSi(110)", "rev-vdW-DF2": -0.87, "r²SCAN+rVV10": -0.96, "optB88-vdW": -0.86, "RPBE": 0.28}, {"member": "HfSi(210)", "rev-vdW-DF2": -2.07, "r²SCAN+rVV10": -1.97, "optB88-vdW": -2.09, "RPBE": -0.67}, {"member": "IrSi(011)", "rev-vdW-DF2": -0.62, "r²SCAN+rVV10": -0.71, "optB88-vdW": -0.73, "RPBE": 0.39}, {"member": "MnP-type RhSi(011)", "rev-vdW-DF2": -0.7, "r²SCAN+rVV10": -0.73, "optB88-vdW": -0.77, "RPBE": 0.25}, {"member": "Mo₃Si(110)", "note": "In DFT 1 of its 4 starts didn't stay whole, and the lowest of those became SiF2I* + I*, so this minimum may be a high and short-lived one, whose energy is no guide to how strongly the face binds it.", "rev-vdW-DF2": -1.7, "r²SCAN+rVV10": -1.65, "optB88-vdW": -1.73, "RPBE": -0.51}, {"member": "Mo₅Si₃(110)", "rev-vdW-DF2": -0.58, "r²SCAN+rVV10": -0.59, "optB88-vdW": -0.63, "RPBE": 0.48}, {"member": "NbSi₂(10-12)", "rev-vdW-DF2": -0.55, "r²SCAN+rVV10": -0.54, "optB88-vdW": -0.6, "RPBE": 0.3}, {"member": "NiSi(010)", "rev-vdW-DF2": -0.63, "r²SCAN+rVV10": -0.67, "optB88-vdW": -0.67, "RPBE": 0.38}, {"member": "NiSi(111)", "rev-vdW-DF2": -0.57, "r²SCAN+rVV10": -0.62, "optB88-vdW": -0.66, "RPBE": 0.24}, {"member": "NiSi₂(111)", "rev-vdW-DF2": -0.49, "r²SCAN+rVV10": -0.51, "optB88-vdW": -0.61, "RPBE": 0.24}, {"member": "PtSi(011)", "rev-vdW-DF2": -0.48, "r²SCAN+rVV10": -0.55, "optB88-vdW": -0.61, "RPBE": 0.29}, {"member": "Ti₅Si₃(0001)", "note": "It has no spin in r²SCAN+rVV10, which would make the slab a stronger magnet. Its energy includes rev-vdW-DF2's change with spin less the clean slab's, of -0.01 eV. It had the program's warning on its electronic state: unconfirmed state. ", "rev-vdW-DF2": -2.69, "r²SCAN+rVV10": -2.72, "optB88-vdW": -2.7, "RPBE": -1.25}, {"member": "ZrSi₂(021)", "note": "In DFT 1 of its 5 starts didn't stay whole, and the lowest of those became SiF2I* + I*, so this minimum may be a high and short-lived one, whose energy is no guide to how strongly the face binds it.", "rev-vdW-DF2": -0.61, "r²SCAN+rVV10": -0.55, "optB88-vdW": -0.68, "RPBE": 0.26}, {"member": "hexagonal MoSi₂(10-11)", "rev-vdW-DF2": -0.55, "r²SCAN+rVV10": -0.57, "optB88-vdW": -0.66, "RPBE": 0.24}, {"member": "tetragonal MoSi₂(110)", "rev-vdW-DF2": -2.17, "r²SCAN+rVV10": -2.1, "optB88-vdW": -2.19, "RPBE": -0.75}, {"member": "tetragonal MoSi₂(112)", "rev-vdW-DF2": -0.55, "r²SCAN+rVV10": -0.56, "optB88-vdW": -0.66, "RPBE": 0.26}, {"member": "tetragonal WSi₂(112)", "rev-vdW-DF2": -0.56, "r²SCAN+rVV10": -0.56, "optB88-vdW": -0.66, "RPBE": 0.26}, {"member": "δ-Ni₂Si(100)", "rev-vdW-DF2": -1.44, "r²SCAN+rVV10": -1.64, "optB88-vdW": -1.47, "RPBE": -0.44}], "agreement": {"margin": 0.05, "all methods but RPBE": {"on_each_member's_sign": {"agree": 23, "disagree": 0}, "on_each_pair's_order": {"agree": 189, "disagree": 0, "too_close_to_tell": 64}}, "all methods": {"on_each_member's_sign": {"agree": 6, "disagree": 17}, "on_each_pair's_order": {"agree": 136, "disagree": 35, "too_close_to_tell": 82}}, "r²SCAN+rVV10 against rev-vdW-DF2": {"on_each_member's_sign": {"agree": 23, "disagree": 0}, "on_each_pair's_order": {"agree": 200, "disagree": 0, "too_close_to_tell": 53}, "mean_difference": -0.0278, "mean_absolute_difference_as_percent_of_the_mean_size": 5.7, "mean_absolute_difference_in_changes_between_members_as_percent_of_their_mean_size": 11.5}, "optB88-vdW against rev-vdW-DF2": {"on_each_member's_sign": {"agree": 23, "disagree": 0}, "on_each_pair's_order": {"agree": 194, "disagree": 0, "too_close_to_tell": 59}, "mean_difference": -0.07, "mean_absolute_difference_as_percent_of_the_mean_size": 7.7, "mean_absolute_difference_in_changes_between_members_as_percent_of_their_mean_size": 7.9}, "RPBE against rev-vdW-DF2": {"on_each_member's_sign": {"agree": 6, "disagree": 17}, "on_each_pair's_order": {"agree": 138, "disagree": 29, "too_close_to_tell": 86}, "mean_difference": 0.964, "mean_absolute_difference_as_percent_of_the_mean_size": 104.2, "mean_absolute_difference_in_changes_between_members_as_percent_of_their_mean_size": 41.6}}}]}